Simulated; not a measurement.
{"what": "The passage of one Ru atom through monolayer 1H-MoS₂ with no defect.", "series": ["Metals through monolayer 1H-MoS₂ with no defect (the metal changes)", "Ru through monolayer 1H-MoS₂ with no defect, under biaxial tension (the strain changes)", "Ru through openings in monolayer 1H-MoS₂ (the opening changes)", "Ru through sheets with no defect (the sheet changes)"], "method": "Plane-wave PAW DFT in our DFT code, with a smooth cutoff about 450 eV, Gaussian smearing of 0.01 eV, a dipole correction and a search for lower electronic states at each minimum and top. Structures, and every value that names no other method, are from r²SCAN+rVV10 on Γ alone, at its own lattice constant. The values of HSE06+rVV10, rev-vdW-DF2, RPBE are single points at those structures, and not their own minima or saddles. HSE06's rVV10 has our DFT code's own fitted damping. RPBE has no dispersion. Each value under energies includes the change that r²SCAN+rVV10 gave on a Γ-centred 3×3 k-mesh. The periodic cell is neutral, with one guest, and the sheet free-standing, with no substrate, metal film or field. Energies are static, with no zero-point or thermal terms, and with collinear spin and no spin–orbit coupling.", "search": "The learned potential PET-MAD-S 1.6 proposed the structures: it dropped the atom on up to ten spots of each face (or of one, where they're alike) and put it at 16 random places in the sheet, all within 2.4 Å of the cell's middle, and relaxed 11 ways through, of which 3 had their minima relaxed in DFT. The minima and tops given here were then relaxed in r²SCAN+rVV10, with every atom free and the cell fixed, the tops by a climbing elastic band. The atom was also dropped on any of the usual sites that those lacked in r²SCAN+rVV10 itself. The path is the lowest over all those hops, which may be joined through copies by symmetry. Hops that looked far lower than the highest weren't climbed. No path was tried on which the atom stays behind in place of one of the sheet's, so a lower route may exist.", "lab_check": "The barriers are unchecked, as we found no measured one for a metal's passage through a known opening. Against related measurements, mostly on supported sheets or bulk crystals, r²SCAN+rVV10 missed two of our marks. Taking a top under the free atom's energy plus 0.3 eV as passable, it gave 4 of 5 reported outcomes (3 of them inferred with DFT's help), but not the only one that was blocked, Au at bilayer silica. For K on graphene it gave a binding 46% (0.46 eV) stronger, and a height just over 7% lower, than those on graphite, against marks of 25% and 7%. It met our marks on 6 bond lengths in graphene's holes (1.2% off on average; 4 are EXAFS fits of N-doped carbon powders) and on adatoms' sites and magnetism (5 of 6 right, but not Co's site).", "known_errors": "The search can miss a lower path or minimum. A second one, with other random starts and twice the effort, moved 5 of 58 random cases' barriers by over 0.1 eV: one down by 0.4 eV (53%), and four up by 8 to 14%. Another learned potential led DFT to a barrier over 0.1 eV lower in 2 of 27 (by 4 to 5%), and to such a deeper minimum in 1 of 28 (by 7% of its binding). Cells about twice as large moved 10 barriers by 0.05 eV on average (1.5% of their mean, but 45% of the smallest), and their binding energies by up to 7%, though the cases that depend most on the k-mesh weren't among them. In 4 cases VASP, on the same structures, differed by up to 0.02 eV in the barrier (at most 8%) and up to 0.13 eV in the binding energy (29% of that one).", "definitions": "A minimum counts if the guest has pulled none of the sheet's atoms from its place, or else only where no other was found. A landing is the lowest such one that an atom dropped from that side relaxed into, which can lie within the sheet, or at which the proposed paths stopped at over 2.1 Å from the middle on that side, if the way from there has the same top. A barrier is the path's top over that landing, so it leaves out the energy to get away again afterwards. The binding energy is the free atom's and the empty sheet's, less that of the deepest minimum that counts, which needn't lie on the path. A height is over the sheet's middle plane, as that lies about the atom. The solid metal is hcp Ru.", "empty_sheet": {"cell": "Mo27S54", "unstrained_lattice_constant_A": 3.172, "faces_are_alike": true, "widest_straight_channel_radius_to_the_nuclei_A": 1.83, "cell_moment_muB": {"r²SCAN+rVV10": 0.0, "HSE06+rVV10": 0.0, "rev-vdW-DF2": 0.0, "RPBE": 0.0}, "highest_filled_and_lowest_empty_level_from_the_upper_vacuum_eV": {"r²SCAN+rVV10": [-6.17, -4.39], "HSE06+rVV10": [-6.45, -4.27]}}, "free_atom_moment_muB": {"r²SCAN+rVV10": 4.0, "HSE06+rVV10": 4.0, "rev-vdW-DF2": 4.0, "RPBE": 4.0}, "outcome": "In r²SCAN+rVV10 the cell's moment is 2 μB at the upper landing and 0 at the top, so the barrier assumes that the spin changes freely on the way.", "energies": {"barrier_from_above_eV": {"r²SCAN+rVV10": 3.33, "HSE06+rVV10": 2.98, "rev-vdW-DF2": 3.08, "RPBE": 3.54}, "binding_energy_eV": {"r²SCAN+rVV10": 2.85, "HSE06+rVV10": 2.49, "rev-vdW-DF2": 3.2, "RPBE": 2.26}, "top_over_the_free_atom_eV": {"r²SCAN+rVV10": 0.48, "HSE06+rVV10": 0.49, "rev-vdW-DF2": -0.12, "RPBE": 1.28}, "deepest_minimum_over_the_solid_metal_eV": {"r²SCAN+rVV10": 3.82}, "top_over_the_solid_metal_eV": {"r²SCAN+rVV10": 7.15}}, "agreement": {"barrier_from_above": "The 4 functionals span 0.56 eV (17% of r²SCAN+rVV10's value), and agree on the sign.", "binding_energy": "The 4 functionals span 0.94 eV (33% of r²SCAN+rVV10's value), and agree on the sign.", "top_over_the_free_atom": "The 4 functionals span 1.40 eV (292% of r²SCAN+rVV10's value), and differ in sign."}, "rates": {"about": "log₁₀ of the passages a second of an atom at the upper landing, by Arrhenius's law with an assumed, and not calculated, attempt frequency of 10¹³ per second. It leaves out getting away on the far side, and the atom's leaving by easier ways.", "at_100_C": {"r²SCAN+rVV10": -32.0, "HSE06+rVV10": -27.2, "rev-vdW-DF2": -28.6, "RPBE": -34.8, "spread_in_decades": 7.6}, "at_400_C": {"r²SCAN+rVV10": -11.9, "HSE06+rVV10": -9.3, "rev-vdW-DF2": -10.1, "RPBE": -13.5, "spread_in_decades": 4.2}}, "landing_from_above": {"height_A": 2.7, "nearest_neighbours_A": {"S": [2.24, 2.24, 2.24], "Mo": [2.7]}, "guest_hirshfeld_moment_muB": 1.29, "guest_bader_charge_e": 0.43, "largest_move_of_a_sheet_atom_A": 0.16, "cell_moment_muB": {"r²SCAN+rVV10": 2.0, "HSE06+rVV10": 2.0, "rev-vdW-DF2": 2.0, "RPBE": 2.0}, "highest_filled_and_lowest_empty_level_from_the_upper_vacuum_eV": {"r²SCAN+rVV10": [-5.23, -4.56], "HSE06+rVV10": [-5.48, -4.22]}}, "top_of_the_path": {"height_A": 0.31, "nearest_neighbours_A": {"S": [2.23, 2.24, 2.46], "Mo": [2.31, 2.71, 2.91, 2.97]}, "guest_hirshfeld_moment_muB": 0.0, "guest_bader_charge_e": 0.26, "sheet_bonds_opened": ["Mo–S from 2.40 to 4.35 Å", "Mo–S from 2.40 to 3.78 Å"], "sheet_bonds_made": ["Mo–S from 3.98 to 2.53 Å", "Mo–S from 3.98 to 2.52 Å"], "largest_move_of_a_sheet_atom_A": 1.56, "cell_moment_muB": {"r²SCAN+rVV10": 0.0, "HSE06+rVV10": 0.0, "rev-vdW-DF2": 0.0, "RPBE": 0.0}, "highest_filled_and_lowest_empty_level_from_the_upper_vacuum_eV": {"r²SCAN+rVV10": [-5.11, -4.74], "HSE06+rVV10": [-5.42, -4.58]}, "energy_of_bending_the_sheet_alone_eV": 7.22}, "path": {"about": "From above to below, in r²SCAN+rVV10, without the finer mesh. Energies count from the landing from above, and the images' include the smearing's entropy.", "steps": [{"minimum_eV": 0.0, "height_A": 2.7, "nearest_neighbours_A": {"S": [2.24, 2.24, 2.24], "Mo": [2.7]}}, {"hop": "not climbed, as it looked far lower than the highest"}, {"minimum_eV": 1.01, "height_A": 1.4, "nearest_neighbours_A": {"Mo": [2.16, 2.83, 2.83], "S": [2.23, 2.23]}}, {"hop": "a copy of another by symmetry", "top_eV": 3.28, "images_height_A": [1.4, 1.0, 0.96, 0.71, 0.31, 0.0], "images_eV": [1.01, 2.58, 2.68, 2.26, 3.28, 2.33], "images_cell_moment_muB": [0, 0, 0, 0, 0, 0], "its_dips_relaxed": [{"minimum_eV": 2.24, "height_A": 0.68, "nearest_neighbours_A": {"Mo": [2.24, 2.85, 2.85], "S": [2.26, 2.31, 2.42, 2.42]}}]}, {"minimum_eV": 2.33, "height_A": -0.0, "nearest_neighbours_A": {"Mo": [2.25, 2.6, 2.64, 3.17], "S": [2.26, 2.26, 2.46, 2.46]}}, {"hop": "climbed", "top_eV": 3.28, "images_height_A": [-0.0, -0.31, -0.71, -0.96, -1.0, -1.4], "images_eV": [2.33, 3.28, 2.26, 2.68, 2.58, 1.01], "images_cell_moment_muB": [0, 0, 0, 0, 0, 0], "its_dips_relaxed": [{"minimum_eV": 2.24, "height_A": -0.68, "nearest_neighbours_A": {"Mo": [2.24, 2.85, 2.85], "S": [2.26, 2.31, 2.42, 2.42]}}]}, {"minimum_eV": 1.01, "height_A": -1.4, "nearest_neighbours_A": {"Mo": [2.16, 2.83, 2.83], "S": [2.23, 2.23]}}, {"hop": "not climbed, as it looked far lower than the highest"}, {"minimum_eV": 0.0, "height_A": -2.7, "nearest_neighbours_A": {"S": [2.24, 2.24, 2.24], "Mo": [2.7]}}], "higher_paths_tops_eV": [3.4, 3.61, 4.01]}, "structures": {"about": "Cartesian positions in Å, from r²SCAN+rVV10, of the guest and of 24 of the sheet's atoms about its way.", "cell": [[14.276, 8.242, 0.0], [-14.276, 8.242, 0.0], [0.0, 0.0, 17.0]], "empty": ["Mo 3.17 1.83 0.00", "Mo 0.00 1.83 0.00", "S 1.59 0.92 1.56", "S 1.59 0.92 -1.56", "S 0.00 3.66 1.56", "S 0.00 3.66 -1.56", "Mo -3.17 -3.66 0.00", "S -1.59 -4.58 1.56", "S -1.59 -4.58 -1.56", "Mo 0.00 -3.66 0.00", "Mo -1.59 -0.92 0.00", "S 0.00 -1.83 1.56", "S 0.00 -1.83 -1.56", "Mo 1.59 -0.92 0.00", "S 3.17 -1.83 1.56", "S 3.17 -1.83 -1.56", "Mo -4.76 -0.92 0.00", "S -3.17 -1.83 1.56", "S -3.17 -1.83 -1.56", "S -4.76 0.92 1.56", "S -4.76 0.92 -1.56", "Mo -3.17 1.83 0.00", "S -1.59 0.92 1.56", "S -1.59 0.92 -1.56"], "landing_from_above": ["Ru -1.59 -0.92 2.77", "Mo 3.18 1.83 0.00", "Mo 0.02 1.83 0.02", "S 1.60 0.93 1.57", "S 1.58 0.92 -1.55", "S 0.01 3.68 1.55", "S 0.00 3.65 -1.56", "Mo -3.16 -3.68 0.02", "S -1.59 -4.60 1.57", "S -1.59 -4.58 -1.55", "Mo -0.01 -3.68 0.02", "Mo -1.59 -0.92 0.08", "S 0.10 -1.89 1.67", "S -0.03 -1.81 -1.50", "Mo 1.60 -0.90 0.02", "S 3.20 -1.83 1.55", "S 3.16 -1.83 -1.56", "Mo -4.77 -0.90 0.02", "S -3.27 -1.89 1.66", "S -3.14 -1.81 -1.50", "S -4.78 0.93 1.57", "S -4.76 0.91 -1.55", "Mo -3.20 1.83 0.02", "S -1.59 1.04 1.67", "S -1.59 0.88 -1.50"], "top_of_the_path": ["Ru -1.24 -0.26 0.36", "Mo 3.16 1.88 0.06", "Mo 0.05 2.11 0.16", "S 1.63 0.98 1.64", "S 1.56 1.01 -1.46", "S 0.04 3.93 1.67", "S 0.02 3.81 -1.51", "Mo -3.65 -3.90 -0.09", "S -1.63 -4.46 1.38", "S -1.60 -4.51 -1.61", "Mo 0.34 -3.80 -0.08", "Mo -1.71 -2.46 -0.17", "S 0.13 -1.90 1.57", "S 0.14 -1.83 -1.58", "Mo 1.64 -0.88 0.04", "S 3.22 -1.84 1.57", "S 3.20 -1.80 -1.54", "Mo -4.78 -0.96 -0.05", "S -3.33 -2.02 1.50", "S -3.44 -2.08 -1.74", "S -4.69 0.87 1.56", "S -4.63 0.93 -1.51", "Mo -3.10 1.96 0.10", "S -1.50 1.39 1.85", "S -1.48 1.11 -1.38"]}, "run_times": ["relaxation with r²SCAN+rVV10 in our DFT code (3 atoms): 6 s on 8 vCPUs (AMD EPYC).", "starting structures, relaxed by the learned potential PET-MAD-S 1.6 (81 atoms): 48 s on 4 vCPUs (AMD EPYC).", "r²SCAN+rVV10 relaxations in our DFT code, with searches for lower electronic states, 17 runs (81 to 82 atoms): 88 to 631 s each on 16 vCPUs (AMD EPYC).", "a search for resting places and paths, by the learned potential PET-MAD-S 1.6 (82 atoms): 1,336 s on 8 vCPUs (Intel Xeon).", "r²SCAN+rVV10 climbing elastic band in our DFT code, with a search for lower electronic states at its top, 4 runs (82 atoms): 477 to 1,530 s each on 16 vCPUs (AMD EPYC).", "single points in our DFT code, with searches for lower electronic states, by r²SCAN+rVV10, rev-vdW-DF2, RPBE, 4 runs (1 to 82 atoms): 30 to 587 s each on 16 vCPUs (AMD EPYC).", "HSE06+rVV10 single point in our DFT code, started from r²SCAN+rVV10's, with searches for lower electronic states, 4 runs (1 to 82 atoms): 26 to 71 s each on one H200.", "single points in our DFT code, with searches for lower electronic states, by r²SCAN+rVV10 (81 atoms): 132 s on 16 vCPUs (AMD EPYC).", "r²SCAN+rVV10 relaxation of the solid metal in our DFT code (2 atoms): 10 s on 8 vCPUs (AMD EPYC)."]}